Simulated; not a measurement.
{"formula": "Cu2InGaS4", "space_group": "I-4", "property": "lattice thermal conductivity", "of": {"temperature_K": 300}, "method": {"name": "the phonons' Boltzmann equation with three-phonon, four-phonon and isotope scattering, and wave-like tunnelling between branches, on forces from r²SCAN", "program": "The DFT code, phono3py 4.13 and FourPhonon 1.3, with our own scripts for the force constants", "known_error": "In our test of r²SCAN near 300 K on 44 crystals that are bonded in three dimensions, it lay typically 13% above single crystals' measured values and 50% above polycrystals', and one in ten was off by a factor of 2."}, "notes": ["In and Ga are ordered here on sites with like surroundings, over which a real sample may mix them at random. The conductivity is the ordered model's. Scattering by disorder is left out, so the disordered alloy's may be several times lower, above all where it mixes unlike masses.", "The conductivity is a mean over directions, for the perfect lattice as it is at 0 K, whether or not that survives to this temperature.", "The force constants were fitted to the forces in 178 randomly displaced supercells, with Born charges found by perturbation theory with r²SCAN.", "The strongest bonds set the cubic forces' share, which says little of a loosely held atom.", "The carriers' medians are weighted by the heat that each mode carries, and that of the free path needn't be the product of the other two. These medians follow whichever modes still carry the heat, so more scattering can raise them.", "Branches are counted from the lowest at each wavevector.", "The phonons' mesh has 1,210 wavevectors, and a listed mode's share of the heat is that of all its equivalent wavevectors together. The modes nearest Γ also stand for the longer waves that the mesh misses, so their shares, and those of the lowest frequencies, depend on the mesh. The four-phonon rates are sampled at random, so the lifetime and share of a mode that is scattered mostly that way can be far off.", "Tunnelling between branches is in the conductivity, and is left out of the shares of the heat and of the medians.", "The grains' walls are taken to scatter every phonon. The values by axis within one grain have the bulk crystal's tunnelling.", "An element's sites are numbered in the order in which the structure lists them.", "Wavevectors q are in the reciprocal axes of the conventional cell.", "The remaining notes are on the crystal's structure and ground state.", "r²SCAN puts Cu's and Ag's filled d levels too high, so such a compound's gap is typically 0.6 to 1.1 eV too narrow, and can close."], "structure": {"cell": {"a": 5.416, "c": 10.839}, "sites": [["Cu", "2a", 0, 0, 0], ["Cu", "2c", 0, 0.5, 0.25], ["In", "2b", 0, 0, 0.5], ["Ga", "2d", 0, 0.5, 0.75], ["S", "8g", 0.2342, 0.2363, 0.8685]], "relaxed_in": "r²SCAN", "starting_structure": "a calculated one from the Open Quantum Materials Database"}, "values": {"conductivity_W_per_m_K": 7.8, "conductivity_by_axis_W_per_m_K": {"a": 8.0, "b": 8.0, "c": 7.4}, "isotopically_pure_conductivity_W_per_m_K": 7.8, "conductivity_in_100_nm_grains_W_per_m_K": 3.3, "conductivity_by_axis_within_one_100_nm_grain_W_per_m_K": {"a": 3.3, "b": 3.3, "c": 3.1}, "frequency_below_which_heat_is_carried_in_100_nm_grains_cm-1": {"50%": 49, "90%": 89}, "percent_of_heat_by_the_lowest_three_branches_in_100_nm_grains": 86, "lattice_thermal_diffusivity_mm2_per_s": 4.1, "isochoric_heat_capacity_MJ_per_m3_K": 1.89, "heat_carriers": {"median_free_path_nm": 160, "median_speed_km_per_s": 2.5, "median_lifetime_ps": 63, "percent_of_heat_capacity_that_carries_half_the_heat": 0.49}, "frequency_below_which_heat_is_carried_cm-1": {"50%": 39, "90%": 62}, "percent_of_heat_by_frequency_cm-1": {"0 to 20": 15, "20 to 30": 20, "30 to 40": 15, "40 to 50": 25, "50 to 60": 12, "60 to 70": 6, "70 to 80": 2, "80 to 90": 1, "over 90": 4}, "percent_of_heat_by_branch": {"1": 38, "2": 34, "3": 21, "4": 0, "5": 1, "6": 1, "7 to 24": 4}, "modes_that_carry_the_most_heat": [{"branch": 3, "at": "q = (1/11, 0, 0)", "equivalent_wavevectors": 4, "frequency_cm-1": 27, "speed_km_per_s": 4.7, "lifetime_ps": 130, "percent_of_heat": 5.5}, {"branch": 3, "at": "q = (1/11, 0, 1/5)", "equivalent_wavevectors": 8, "frequency_cm-1": 43, "speed_km_per_s": 4.9, "lifetime_ps": 63, "percent_of_heat": 5.4}, {"branch": 2, "at": "q = (1/11, 0, 0)", "equivalent_wavevectors": 4, "frequency_cm-1": 17, "speed_km_per_s": 3.0, "lifetime_ps": 270, "percent_of_heat": 4.6}, {"branch": 1, "at": "q = (1/11, 0, 1/5)", "equivalent_wavevectors": 8, "frequency_cm-1": 17, "speed_km_per_s": 2.0, "lifetime_ps": 210, "percent_of_heat": 3.0}, {"branch": 1, "at": "q = (1/11, 0, 0)", "equivalent_wavevectors": 4, "frequency_cm-1": 16, "speed_km_per_s": 2.8, "lifetime_ps": 180, "percent_of_heat": 2.8}, {"branch": 3, "at": "q = (1/11, 1/11, 0)", "equivalent_wavevectors": 4, "frequency_cm-1": 40, "speed_km_per_s": 4.9, "lifetime_ps": 69, "percent_of_heat": 2.8}, {"branch": 3, "at": "q = (0, 0, 1/5)", "equivalent_wavevectors": 2, "frequency_cm-1": 30, "speed_km_per_s": 4.7, "lifetime_ps": 100, "percent_of_heat": 2.6}, {"branch": 2, "at": "q = (1/11, 0, 1/5)", "equivalent_wavevectors": 8, "frequency_cm-1": 26, "speed_km_per_s": 3.0, "lifetime_ps": 81, "percent_of_heat": 2.6}], "heat_capacity_weighted_anharmonic_linewidth_percent_of_frequency": 2.5, "cubic_forces_at_classical_thermal_displacements_percent_of_harmonic": 21, "four_phonon_percent_of_heat_carrying_phonons_scattering": 15, "tunnelling_percent_of_conductivity": 2}, "ground_state": {"method": "r²SCAN", "program": "dft", "energy_above_hull_meV_per_atom": 4, "magnetic_order": "none"}, "notes_on_the_results": {"notes": ["The conductivity would be 19% higher without four-phonon scattering, and unchanged in the relaxation-time approximation.", "Our own correction for the longest sound waves, which phono3py's mesh samples poorly, gives 16% of the conductivity.", "Tunnelling isn't calculated again for the mean values without four-phonon scattering, with one isotope of each element and in grains, but is held at 0.13 W/(m K).", "By the fitted force constants, the lowest optical mode at Γ is 76 cm⁻¹, moving the atoms mostly perpendicular to c, with 66% of its kinetic energy on Cu (43% on Cu2 and 23% on Cu1), 17% on In and 14% on S; and the lowest mode of the waves that double the cell, at q = (1/2, 1/2, 0), is 60 cm⁻¹, with 41% of its kinetic energy on Cu (27% on Cu1 and 14% on Cu2), 35% on In and 19% on S.", "A separate calculation of its harmonic spectrum, by frozen waves, found no imaginary mode at its own wavevectors."]}, "run_times": {"this_property": ["Drawing of randomly displaced supercells: 2 s on 4 vCPUs (AMD EPYC).", "r²SCAN single point, 78 runs: from 7 s (40 atoms, 9 k-points) to 19 s (40 atoms, 24 k-points) on 16 vCPUs (AMD EPYC), summing to 14 min.", "r²SCAN single point, 104 runs: from 12 s (24 atoms, 9 k-points) to 35 s (32 atoms, 12 k-points) on 4 vCPUs (AMD EPYC), summing to 40 min.", "r²SCAN DFPT permittivity and Born charges with their ground state (8 atoms, 245 k-points, further k-points of its own for the field's response): 41 s on 16 vCPUs (AMD EPYC).", "phono3py and FourPhonon, phonon Boltzmann transport with three-phonon scattering and randomly sampled four-phonon processes, after a fit of force constants to given forces (8 atoms, 1,210 three-phonon q-points): 3.4 min on 16 vCPUs (AMD EPYC).", "Together these used 7.5 vCPU-hours."]}}